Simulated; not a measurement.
{"material": "amorphous SiO₂/largely crystalline HfO₂ with an oxide layer of 75% Ta and 25% P", "family": "dipole layers between amorphous silica and largely crystalline hafnia", "design": {"dopant": "Ta", "codopant": "P", "share": 25}, "added_cations_1e14_per_cm2": {"P": 1.81, "Ta": 5.44}, "method": "Learned potentials made this structure. NEP89 quenched the two films, and PET-MAD relaxed them, and then, with every mass set to 25 u, melted the middle of the stack at 5000 K, held it at 3200 K for 4.5 ps, cooled it to 1400 K in 9 ps and then to 100 K, and relaxed it. r²SCAN at 500 eV (PAW, Γ point, dipole correction) then relaxed it for up to 12 steps, towards 0.12 eV/Å. Atoms tagged 0 stayed where the potentials put them, and those tagged 2 moved as one body. The undoped stacks' and crystalline oxides' values were calculated beforehand in the DFT code, with the same PAW files. A threshold shift is the vacuum step of a blank, which is the same stack with a layer of HfO₂, less this stack's. In trials with P alone, no chain of bonds joined the silica to the hafnia in 3 of 16 cells. The shift of such a cell is that of two separate faces with the oxide between them, and not of a bonded gate stack.", "check_against_measurements": "This method missed its check: for six elements, differences between mean shifts were 0.32 V off, where 0.25 was allowed and predicting no change gives 0.44. That supports a large change's direction, and not its size. The other quantities are unchecked.", "limits": "There is no silicon channel, gate metal or fixed charge, and the layer was put at the interface by hand. The potentials have no explicit long-range electrostatics. PET-MAD's energies favour large dipoles more than r²SCAN's do, so it probably exaggerates differences between layers. The slab's free faces can set its gap. The melt's height is fixed by an assumed volume for each oxide, which the added thickness mostly repeats.", "note": "This is one small glass. Its step scatters from glass to glass by 0.6 to 1.2 V, depending on the layer, so only the mean of many is a prediction. A state's shares are as the DFT code divides it among the atoms, and another division would give other shares.", "zero_of_the_shifts": "The blank only adds HfO₂ to HfO₂, which should shift nothing, yet its vacuum step lies 0.26 ± 0.05 V from that of the stack with no layer, for an unknown cause. So the zero of these shifts is unsure by about that much, and those from the blank were mostly more negative than the measured ones. This layer's mean shift is negative from the blank and positive from the stack with no layer, so the calculation doesn't show which way it moves a threshold.", "threshold_shift_of_all_cells_V": {"mean": -0.209, "standard_error": 0.077, "cells": 125, "mean_from_the_stack_with_no_layer": 0.042}, "r2SCAN": {"vacuum_step_hafnia_less_silica_eV": -0.374, "slab_gap_eV": 3.581, "highest_filled_state_shares": {"Si": 0.0, "O": 0.95, "Hf": 0.05, "Ta": 0.0, "P": 0.0}, "lowest_empty_state_shares": {"Si": 0.02, "O": 0.36, "Hf": 0.02, "Ta": 0.6, "P": 0.0}, "threshold_shift_V": -1.492, "largest_force_left_eV_per_angstrom": 0.088, "dopants": {"P": {"effective_coordination_number": 3.96, "oxygen_bond_angstrom": 1.534, "share_of_its_oxygens_on_Si": 0.38, "share_of_its_oxygens_on_Hf": 0.5}, "Ta": {"effective_coordination_number": 4.98, "oxygen_bond_angstrom": 1.928, "share_of_its_oxygens_on_Si": 0.3, "share_of_its_oxygens_on_Hf": 0.63}}, "Si_O_Si_bridges": 40, "oxygens_on_one_Si": 16, "O_O_bonds": 0}, "structure_from_the_learned_potentials": {"cell_angstrom": [10.5, 10.5, 30.0], "elements": "Si O O O O Si O Si O O O O O O O O Si O O O O Si Si O Si Si Si Si O O O O O O O O O Si O O O Si Si O O O Si O Si Si Si Si O O Si O O O O O O O Si Si O O Si Si O Si O O O O O O O Hf O O O O O O Hf Hf Hf Hf Hf Hf Hf O O Hf Hf Hf Hf Hf Hf Hf Hf Hf Hf O O O O O Hf O O O Hf O O Hf O O O O O O O O O O O O O Hf O O Hf O O O O O Hf O O O O O O O O Ta Ta O O O O P O O Ta O O P O Ta Ta O O Ta O O O O O O", "tags": "0000011001100101111111111000100010000001101111100111010010010100111111102211121211121211122221211111122122122111212211122212221222112222111221121111111111111111111111111111", "positions_angstrom": [[9.438, 1.567, 7.373], [3.667, 6.087, 7.533], [10.252, 8.343, 5.753], [7.912, 2.169, 7.526], [0.241, 3.894, 8.655], [0.812, 8.517, 11.933], [5.75, 7.345, 11.737], [0.986, 3.529, 7.281], [6.335, 0.138, 7.288], [7.396, 9.184, 12.624], [3.939, 0.235, 10.337], [3.45, 8.221, 9.056], [4.907, 9.695, 5.396], [1.806, 1.72, 10.798], [9.073, 8.654, 8.252], [1.904, 4.674, 13.051], [2.131, 5.739, 11.787], [4.367, 1.476, 15.056], [1.677, 7.193, 12.32], [3.454, 1.022, 12.782], [1.85, 9.747, 11.867], [6.828, 8.47, 11.277], [3.241, 2.416, 15.724], [10.182, 8.885, 13.059], [10.254, 5.013, 9.719], [6.342, 1.71, 7.643], [2.511, 9.424, 8.466], [1.383, 8.343, 5.956], [9.237, 0.922, 13.642], [2.467, 2.821, 7.404], [5.47, 8.047, 7.336], [5.261, 2.635, 6.827], [8.103, 2.742, 12.146], [9.355, 0.16, 6.593], [1.267, 4.969, 6.607], [10.402, 2.577, 6.517], [9.43, 6.233, 8.993], [3.481, 10.419, 5.808], [10.253, 1.352, 8.767], [1.488, 10.2, 9.436], [5.332, 6.334, 9.424], [2.72, 5.62, 6.286], [5.276, 5.976, 11.004], [9.104, 4.495, 10.731], [5.964, 1.626, 9.264], [6.266, 9.563, 10.216], [8.4, 8.492, 16.388], [7.583, 8.795, 6.008], [6.082, 9.27, 6.473], [5.552, 0.528, 10.403], [2.772, 0.541, 11.446], [9.303, 7.748, 9.557], [2.229, 6.995, 5.523], [9.932, 0.944, 11.185], [9.071, 9.065, 6.664], [2.196, 9.582, 5.238], [2.071, 2.63, 14.521], [1.453, 8.596, 7.562], [3.56, 4.339, 5.62], [8.022, 7.703, 10.53], [3.37, 10.364, 7.448], [0.043, 8.208, 10.517], [4.518, 7.212, 8.345], [3.714, 2.834, 6.307], [3.832, 3.834, 16.119], [0.18, 2.94, 12.875], [9.466, 1.905, 12.408], [7.876, 4.318, 11.77], [3.723, 5.627, 11.43], [0.602, 0.939, 10.029], [6.372, 4.768, 11.284], [3.457, 1.497, 5.377], [0.28, 9.832, 22.736], [3.784, 2.058, 22.944], [4.03, 9.141, 19.114], [7.482, 0.482, 18.527], [7.132, 3.832, 18.803], [7.283, 0.586, 24.325], [2.615, 7.856, 17.649], [7.279, 9.832, 22.738], [4.025, 3.778, 18.843], [3.158, 6.319, 19.814], [1.504, 4.392, 17.849], [5.531, 6.992, 24.756], [5.449, 4.008, 17.326], [3.782, 0.584, 24.323], [6.353, 0.344, 16.774], [8.953, 7.204, 19.464], [2.146, 2.686, 18.995], [2.031, 8.423, 23.22], [9.032, 3.176, 23.24], [9.03, 4.55, 24.709], [2.033, 1.736, 24.76], [5.158, 7.39, 19.273], [5.532, 8.422, 23.22], [1.521, 6.394, 18.66], [8.858, 2.065, 19.175], [2.667, 10.126, 17.767], [4.971, 7.945, 15.79], [3.935, 4.616, 20.662], [0.297, 9.617, 20.496], [7.281, 5.842, 24.335], [3.781, 5.843, 24.334], [5.674, 5.781, 20.323], [9.031, 6.991, 24.755], [5.53, 9.797, 24.687], [5.547, 3.413, 21.185], [2.029, 4.55, 24.709], [5.533, 3.174, 23.241], [8.301, 5.853, 20.689], [5.631, 0.587, 20.739], [3.103, 0.914, 19.522], [0.281, 5.842, 24.333], [8.804, 5.621, 16.223], [3.78, 4.582, 22.755], [0.282, 0.586, 24.323], [8.985, 8.58, 21.034], [9.104, 0.448, 20.437], [0.307, 2.151, 19.278], [0.28, 4.584, 22.754], [5.531, 4.551, 24.709], [7.282, 4.584, 22.754], [0.446, 7.622, 19.81], [0.282, 2.061, 22.945], [9.034, 9.795, 24.688], [2.03, 6.992, 24.754], [5.332, 8.601, 21.121], [3.782, 7.306, 22.938], [0.28, 7.305, 22.937], [9.032, 8.421, 23.22], [8.588, 3.099, 20.911], [9.344, 3.026, 17.312], [2.033, 3.175, 23.24], [9.032, 1.734, 24.762], [7.281, 7.305, 22.937], [7.284, 2.06, 22.946], [2.17, 9.232, 21.142], [10.012, 5.591, 18.588], [7.298, 9.922, 20.453], [5.534, 1.735, 24.762], [2.033, 9.797, 24.689], [2.304, 3.42, 20.885], [6.8, 8.7, 16.604], [3.777, 9.831, 22.735], [8.922, 9.949, 15.848], [8.478, 7.753, 14.899], [8.165, 5.164, 13.134], [7.527, 5.751, 14.818], [3.999, 10.148, 20.74], [7.058, 8.193, 19.318], [5.726, 2.112, 17.216], [3.066, 7.287, 15.263], [9.18, 7.988, 17.637], [1.96, 7.775, 16.192], [6.597, 4.405, 15.633], [2.538, 1.622, 16.995], [10.195, 4.572, 16.949], [5.185, 6.579, 17.424], [4.732, 9.197, 14.019], [1.114, 3.644, 13.891], [0.956, 10.022, 18.694], [7.177, 4.392, 20.608], [8.684, 9.65, 13.94], [4.58, 9.826, 16.734], [1.114, 5.368, 10.572], [5.117, 0.426, 13.655], [0.905, 6.703, 16.489], [1.613, 9.243, 15.99], [6.028, 6.812, 14.582], [0.318, 4.295, 14.995], [6.785, 0.37, 14.733], [5.908, 0.928, 11.933]]}, "structure_after_r2SCAN": {"cell_angstrom": [10.5, 10.5, 30.0], "elements": "Si O O O O Si O Si O O O O O O O O Si O O O O Si Si O Si Si Si Si O O O O O O O O O Si O O O Si Si O O O Si O Si Si Si Si O O Si O O O O O O O Si Si O O Si Si O Si O O O O O O O Hf O O O O O O Hf Hf Hf Hf Hf Hf Hf O O Hf Hf Hf Hf Hf Hf Hf Hf Hf Hf O O O O O Hf O O O Hf O O Hf O O O O O O O O O O O O O Hf O O Hf O O O O O Hf O O O O O O O O Ta Ta O O O O P O O Ta O O P O Ta Ta O O Ta O O O O O O", "tags": "0000011001100101111111111000100010000001101111100111010010010100111111102211121211121211122221211111122122122111212211122212221222112222111221121111111111111111111111111111", "positions_angstrom": [[9.438, 1.567, 7.373], [3.667, 6.087, 7.533], [10.252, 8.343, 5.753], [7.912, 2.169, 7.526], [0.241, 3.894, 8.655], [0.813, 8.524, 11.92], [5.751, 7.362, 11.723], [0.986, 3.529, 7.281], [6.335, 0.138, 7.288], [7.404, 9.222, 12.608], [3.946, 0.24, 10.333], [3.45, 8.221, 9.056], [4.907, 9.695, 5.396], [1.824, 1.723, 10.788], [9.073, 8.654, 8.252], [1.944, 4.685, 13.035], [2.135, 5.748, 11.774], [4.402, 1.549, 15.037], [1.67, 7.196, 12.308], [3.462, 1.027, 12.781], [1.856, 9.749, 11.836], [6.834, 8.49, 11.277], [3.262, 2.476, 15.708], [10.187, 8.908, 13.032], [10.25, 5.011, 9.718], [6.342, 1.71, 7.643], [2.511, 9.424, 8.466], [1.383, 8.343, 5.956], [9.281, 0.962, 13.647], [2.467, 2.821, 7.404], [5.47, 8.047, 7.336], [5.261, 2.635, 6.827], [8.104, 2.776, 12.18], [9.355, 0.16, 6.593], [1.267, 4.969, 6.607], [10.402, 2.577, 6.517], [9.43, 6.233, 8.993], [3.481, 10.419, 5.808], [10.253, 1.352, 8.767], [1.486, 10.211, 9.416], [5.349, 6.343, 9.412], [2.72, 5.62, 6.286], [5.281, 5.993, 10.993], [9.089, 4.474, 10.705], [5.955, 1.636, 9.253], [6.271, 9.583, 10.214], [8.425, 8.558, 16.372], [7.583, 8.795, 6.008], [6.082, 9.27, 6.473], [5.555, 0.545, 10.401], [2.784, 0.545, 11.447], [9.304, 7.748, 9.558], [2.229, 6.995, 5.523], [9.939, 1.002, 11.181], [9.071, 9.065, 6.664], [2.196, 9.582, 5.238], [2.088, 2.649, 14.498], [1.453, 8.596, 7.562], [3.56, 4.339, 5.62], [8.021, 7.716, 10.524], [3.37, 10.364, 7.448], [0.051, 8.214, 10.498], [4.518, 7.212, 8.345], [3.714, 2.834, 6.307], [3.833, 3.906, 16.087], [0.193, 2.991, 12.868], [9.479, 1.95, 12.418], [7.872, 4.34, 11.763], [3.72, 5.65, 11.395], [0.611, 0.951, 10.029], [6.365, 4.775, 11.27], [3.457, 1.497, 5.377], [0.293, 9.915, 22.716], [3.798, 2.141, 22.924], [4.028, 9.222, 19.094], [7.477, 0.561, 18.503], [7.135, 3.944, 18.766], [7.296, 0.669, 24.305], [2.618, 7.928, 17.63], [7.292, 9.915, 22.718], [4.043, 3.863, 18.824], [3.17, 6.404, 19.789], [1.519, 4.467, 17.837], [5.544, 7.076, 24.736], [5.456, 4.096, 17.311], [3.796, 0.667, 24.303], [6.355, 0.425, 16.767], [8.953, 7.273, 19.455], [2.172, 2.769, 18.984], [2.044, 8.506, 23.2], [9.045, 3.259, 23.22], [9.043, 4.633, 24.69], [2.046, 1.819, 24.74], [5.159, 7.474, 19.273], [5.545, 8.506, 23.2], [1.532, 6.461, 18.642], [8.892, 2.133, 19.154], [2.666, 10.185, 17.749], [4.989, 8.017, 15.779], [3.953, 4.704, 20.651], [0.318, 9.672, 20.476], [7.294, 5.925, 24.315], [3.794, 5.926, 24.314], [5.688, 5.861, 20.296], [9.044, 7.074, 24.736], [5.543, 9.88, 24.667], [5.556, 3.495, 21.162], [2.042, 4.633, 24.689], [5.546, 3.258, 23.221], [8.316, 5.922, 20.674], [5.647, 0.651, 20.717], [3.098, 0.984, 19.512], [0.294, 5.925, 24.313], [8.81, 5.673, 16.184], [3.793, 4.666, 22.735], [0.295, 0.669, 24.304], [8.993, 8.657, 21.011], [9.128, 0.511, 20.39], [0.33, 2.236, 19.252], [0.294, 4.667, 22.734], [5.544, 4.634, 24.689], [7.295, 4.667, 22.734], [0.451, 7.692, 19.78], [0.295, 2.144, 22.925], [9.047, 9.878, 24.668], [2.043, 7.075, 24.734], [5.326, 8.674, 21.098], [3.795, 7.389, 22.919], [0.294, 7.388, 22.917], [9.045, 8.504, 23.201], [8.596, 3.163, 20.87], [9.357, 3.097, 17.281], [2.046, 3.258, 23.22], [9.046, 1.818, 24.742], [7.294, 7.388, 22.918], [7.297, 2.143, 22.926], [2.185, 9.289, 21.119], [10.013, 5.665, 18.56], [7.315, 9.999, 20.434], [5.548, 1.818, 24.743], [2.046, 9.88, 24.669], [2.32, 3.51, 20.856], [6.825, 8.788, 16.568], [3.79, 9.914, 22.716], [8.988, 9.994, 15.826], [8.481, 7.81, 14.884], [8.167, 5.233, 13.091], [7.535, 5.819, 14.784], [4.008, 10.226, 20.726], [7.061, 8.266, 19.303], [5.752, 2.211, 17.168], [3.086, 7.348, 15.255], [9.192, 8.046, 17.623], [1.972, 7.834, 16.17], [6.576, 4.494, 15.594], [2.572, 1.688, 16.98], [10.208, 4.648, 16.934], [5.197, 6.67, 17.409], [4.759, 9.263, 13.997], [1.139, 3.676, 13.884], [0.961, 10.097, 18.671], [7.186, 4.462, 20.584], [8.699, 9.697, 13.932], [4.592, 9.9, 16.713], [1.105, 5.361, 10.574], [5.149, 0.486, 13.65], [0.92, 6.76, 16.461], [1.62, 9.294, 15.951], [6.047, 6.898, 14.564], [0.359, 4.343, 14.986], [6.828, 0.424, 14.72], [5.919, 0.987, 11.913]]}, "run_times": ["melt and quench of 2 cells with the learned potential PET-MAD, 64 runs (172 atoms): 3,131 to 8,071 s each on 4 vCPUs (AMD EPYC).", "r²SCAN relaxation, 128 runs (172 atoms): 114 to 1,486 s each on 16 vCPUs (AMD EPYC, Intel Xeon).", "HSE06 single point, 4 runs (172 atoms): 612 to 1,026 s each on 16 vCPUs (AMD EPYC, Intel Xeon)."]}